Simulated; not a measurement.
{"formula": "CrMnB", "space_group": "C2/c", "property": "altermagnetism and spin splitting", "method": {"name": "r²SCAN", "program": "The DFT code and BoltzTraP2 26.3.1", "known_error": "Its classing of a given order agreed with a second analysis for all 137 antiferromagnets in our tests, and r²SCAN overstated the largest splitting by 40% in the one metal that we set against photoemission (Yang et al., arXiv:2405.12575)."}, "notes": ["These values belong to the calculated collinear order, which may well not be the real one, and another order would have others.", "The remaining notes are on the crystal's structure and ground state.", "r²SCAN puts the magnetic metals Cr, Fe and Co too low in energy beside many of their compounds, so one that has been made can seem unstable, most of all where that element is among its competing phases.", "r²SCAN can give a metal moments that are too large, or that the real one lacks, and can choose the wrong order."], "values": {"is_altermagnet": true, "largest_spin_moment_within_a_sphere_μB": 1.95, "wave_type": "d", "mean_splitting_in_the_top_1_eV_of_filled_states_eV": 0.155, "mean_splitting_in_the_bottom_1_eV_of_empty_states_eV": 0.17, "largest_splitting_in_those_filled_states_eV": 0.63, "largest_spin_polarisation_of_a_current_percent": 15, "is_clearly_below_other_sorts_of_order": false, "best_other_order_less_best_altermagnet_meV_per_magnetic_atom": null}, "structure": {"cell": {"a": 7.338, "b": 4.199, "c": 8.213, "beta": 116.35}, "sites": [["Cr", "8f", 0.1696, 0.1248, 0.2547], ["Mn", "8f", 0.086, 0.384, 0.9156], ["B", "8f", 0.1117, 0.112, 0.5]], "relaxed_in": "r²SCAN", "starting_structure": "a calculated one from the Open Quantum Materials Database"}, "ground_state": {"method": "r²SCAN", "program": "dft", "energy_above_hull_meV_per_atom": 60, "magnetic_order": "antiferromagnetic"}, "notes_on_the_results": {"notes": ["In the calculated order, spins are opposed in all of the Cr–Cr pairs at 2.43 Å and in 1/3 of the Mn–Mn pairs at 2.45 Å. The real crystal's pattern can be another.", "It is an altermagnet, of d-wave type. No translation or inversion takes one spin's atoms to the other's, but a twofold rotation does. So the two spins' bands are split, with a sign that changes across two surfaces through Γ. Of the orders that were searched, the best that isn't an altermagnet came out no higher than it. That compares the best order of each sort on the structure and k-points of the search's rougher runs, and so leaves out what each gains by relaxing. An order that alternates from cell to cell is no altermagnet. For each of the 5 distinct ways to double the cell, the one that is most like this order was also run, with no atom moved from this order's own relaxed structure. The lowest of those, which alternates across the (001) planes, lies 17 meV per Cr or Mn atom higher.", "The splittings leave out spin–orbit coupling, and are between each band and the same band of the other spin at its k-point. A mean splitting is over a mesh of 1,009 k-points that is skewed to keep off the planes where symmetry allows no splitting. The largest splitting found in the top 1 eV of the filled states is 0.63 eV, between −1.35 and −0.72 eV from the Fermi level, at a point near k = (0.55, 0.51, −0.22). Bands are paired in order of energy, which understates a splitting where they cross. By BoltzTraP2, at 300 K and with one relaxation time for both spins, a current is polarised by up to 15%, one way roughly along [2 3 0] and the other way roughly along [2 −3 0]. Here k is in the reciprocal axes of the conventional cell.", "Its class and wave type belong to the distorted crystal, and can be others in space group Fddd, with which the relaxation began.", "The remaining notes are on the crystal's structure and ground state.", "The crystal's relaxation began in space group Fddd with 12 atoms in the primitive cell, and didn't keep that symmetry."]}, "run_times": {"this_property": ["r²SCAN single point with band energies (12 atoms, 864 k-points, bands at 504 k-points, spin-polarised): 56 s on 16 vCPUs (Intel Xeon).", "BoltzTraP2, band interpolation and Boltzmann transport for one spin (12 atoms, 7 bands, 898 irreducible k-points): 7 s on 16 vCPUs (AMD EPYC).", "r²SCAN single point, 6 runs (spin-polarised): from 25 s (12 atoms, 400 k-points) to 1.8 min (24 atoms, 200 k-points) on 16 vCPUs (Intel Xeon), summing to 8.2 min.", "Together these used 2.5 vCPU-hours."]}}